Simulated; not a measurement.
{"molecule": "NbFCl3", "what": "How trichlorofluoroniobium ionises, takes up an electron and breaks into ions, in the gas", "formula": "Cl3FNb", "about": "Each species is calculated as one molecule in vacuum, in its lowest form found. Molecules are chosen to fill series, and some have never been made.", "series": ["The ions of MFCl3, in the gas", "The ions of NbFₙCl3, in the gas", "The ions of NbF₄₋ₙClₙ, in the gas", "The ions of NbFClₙ, in the gas", "Ions by the loss of F from MFCl3, in the gas", "Ions by the loss of F from NbF₄₋ₙClₙ, in the gas", "Ions by the loss of F from NbFClₙ, in the gas", "Ions by the loss of Cl from MFCl3, in the gas", "Ions by the loss of Cl from NbFₙCl3, in the gas", "Ions by the loss of Cl from NbF₄₋ₙClₙ, in the gas", "Ions by the loss of Cl from NbFClₙ, in the gas"], "method": {"program": "PySCF 2.15.1, with density fitting. Our own code converges most of its orbitals, by direct minimisation, moves the atoms, and does some of its sums in a faster order.", "structures": "Relaxed in ωB97X-D3(BJ) and def2-TZVP (def2-SVP on C and H past 12 atoms), with core potentials beyond Kr, and with diffuse s and p functions for an anion. Differences of its forces gave the harmonic vibrations. Hirshfeld's charges and spins rest on spherical, spin-restricted Hartree–Fock atoms in their ground configurations, with fractional fillings.", "search": "A neutral's shapes, conformers and spins were searched with the learned potential OrbMol-v2, and then with DFT. Each ion was relaxed in its likely spins, first in def2-SVP, from the neutral's structure, from forms that the potential proposed and, with up to 8 atoms, from stretched and bent ones. It's the lowest form that any start reached, even if its bonds changed. Other isomers weren't searched for, and may lie lower.", "energies": "Differences of single points on those structures, with all electrons and scalar relativity (X2C), in x2c-TZVPPall with diffuse s, p and d functions (on H, x2c-TZVPall with a diffuse s). Each electronic state is the lowest found in ωB97X-D3(BJ), and the other methods start from it. Open shells are unrestricted, and so is a singlet where that was found to lower it. The main method is ωB97M-V, whose VV10 term is added after convergence, and B2GP-PLYP is a double hybrid. Each species has the spin that is lowest in ωB97M-V, unless all three other functionals put another lower. PBE0, and r²SCAN more so, tend to spread a hole or an extra electron too widely, which makes such ions too stable. An anion counts only if it holds its electron, in ωB97M-V and at its own structure, since the energy of one that doesn't depends on the basis.", "CCSD(T)": "On BHandHLYP's determinant of the same state, in x2c-QZVPPall with diffuse s to f functions (on H, x2c-TZVPPall with diffuse s and p). The empty orbitals are cut to the natural ones with fillings over about 10⁻⁴, and MP2 adds the rest. The valence is correlated, with the outer core of groups 1 to 12 and the filled d shell of groups 13 and 14. It isn't extrapolated to a complete basis.", "shared_terms": "Every method's value includes the same spin–orbit shift, from two-component X2C with Boettger's screening, in a split-valence basis, with 30% exact and 70% non-collinear Slater exchange, whose spin part is scaled where a transition metal's spin would otherwise change. In tests that scaling itself lowered a state by up to 0.14 eV (2% of an ionisation energy), and which states had it isn't recorded. The shift can also miss much of a degenerate level's lowering, which matters most in small radicals of heavy metals. Adiabatic values and thresholds are for 0 K, with the same unscaled zero-point energies. Vertical ones have none. An affinity is positive where the anion lies below the neutral.", "neutrals_whose_search_was_refined_in_PBE0-D3(BJ)_in_dft": ["NbCl3"]}, "checks_against_measurements": ["On 24 measured vertical ionisation energies of transition metals' compounds (d⁰ and d¹⁰ halides and oxides, metallocenes and two carbonyls), ωB97M-V is off by a mean of 0.22 eV (2.3%), which passes the limit of 5% that was set beforehand, as do its trends. It had no case like this one, so this counts as unchecked.", "On 23 measured adiabatic ionisation energies of transition metals' compounds (small oxides, carbonyls, Cp compounds and three monofluorides), ωB97M-V is off by a mean of 0.22 eV (2.9%), which passes the limit of 5% that was set beforehand, as do its trends. It had no case like this one, so this counts as unchecked.", "On 36 measured adiabatic electron affinities of transition metals' compounds (mostly oxides and carbonyls, with only two halides), ωB97M-V is off by a mean of 0.20 eV (9.8%), which passes the limit of 12% that was set beforehand, as do its trends. It had no case like this one, so this counts as unchecked.", "On 14 measured vertical detachment energies (two thirds of them of metal halides' closed-shell anions), ωB97M-V is off by a mean of 0.13 eV (2.7%), but that is too few to judge. It gave no value for 1 more. Its mean signed error is -2.0%, and its largest is 0.22 eV. Its differences between related molecules are 17% off, and 5 of the 5 that are clearly not zero have the right sign. The other methods' mean errors are PBE0-D3(BJ) 11.1% on 14, r²SCAN-D4 15.0% on 14, B2GP-PLYP-D3(BJ) 5.4% on 14, CCSD(T) 1.2% on 14.", "On 16 measured thresholds of dissociative ionisation (of halomethanes, three hydrides and three carbonyls), ωB97M-V is off by a mean of 0.25 eV (2.1%), which passes the limit of 3% that was set beforehand, as do its trends. It had no case like this one, so this counts as unchecked.", "Vertical affinities and the other thresholds have no check of their own."], "check_of_the_search": "120 of these molecules, of up to 25 atoms, were drawn at random and calculated again from other starts, with twice the search. Of 63 main-group ones, 59 kept their ionisation energies and adiabatic affinity within 0.05 eV (about 0.5% of an ionisation energy), and in 1 a value changed by over 0.2 eV or only one search found the ion. Of 57 with a transition metal, 54 kept their ionisation energies and adiabatic affinity within 0.05 eV (about 0.5% of an ionisation energy), and in none a value changed by over 0.2 eV or only one search found the ion.", "check_in_a_second_code": "Psi4 1.11 repeated ωB97M-V's single points for 56 small molecules drawn at random, from its own first guess and with no search for the electronic state. Of 99 adiabatic ionisation energies and affinities, 88 agree within 0.02 eV (about 0.2% of an ionisation energy, or 1% of an affinity), and 9 differ by over 0.1 eV. In 8 of those Psi4's total energies are the higher, as they would be if it stopped in a higher state. The median difference is 0.3 meV. ", "ionisation": {"vertical_ionisation_energy": {"eV": {"ωB97M-V": 8.35, "PBE0-D3(BJ)": 8.21, "r²SCAN-D4": 7.91, "B2GP-PLYP-D3(BJ)": 8.01, "CCSD(T)": 8.11}, "agreement": "They agree on its sign, and span 0.44 eV (5% of ωB97M-V's).", "of_which_eV": {"spin–orbit": 0.0}}, "adiabatic_ionisation_energy": {"eV": {"ωB97M-V": 8.02, "PBE0-D3(BJ)": 7.88, "r²SCAN-D4": 7.68, "B2GP-PLYP-D3(BJ)": 7.76, "CCSD(T)": 7.85}, "agreement": "They agree on its sign, and span 0.34 eV (4% of ωB97M-V's).", "of_which_eV": {"zero-point": 0.03, "spin–orbit": 0.0}}, "the_ion's_relaxation_from_the_neutral's_structure_in_ωB97M-V_eV": -0.37, "the_orbital_that_is_emptied_in_ωB97M-V": {"percent_on": {"Nb 4d": 64, "Cl 3p": 25, "beyond the free atoms' filled and partly filled shells": 6}, "rms_radius_Å": 1.6, "without_that_electron_it_is_a": "singlet"}}, "attachment": {"vertical_electron_affinity": {"eV": {"ωB97M-V": 1.87, "PBE0-D3(BJ)": 1.82, "r²SCAN-D4": 1.65, "B2GP-PLYP-D3(BJ)": 1.74, "CCSD(T)": 1.79}, "agreement": "They agree on its sign, and span 0.22 eV (12% of ωB97M-V's).", "of_which_eV": {"spin–orbit": 0.0}}, "adiabatic_electron_affinity": {"eV": {"ωB97M-V": 2.42, "PBE0-D3(BJ)": 2.28, "r²SCAN-D4": 2.14, "B2GP-PLYP-D3(BJ)": 2.26, "CCSD(T)": 2.32}, "agreement": "They agree on its sign, and span 0.28 eV (12% of ωB97M-V's).", "of_which_eV": {"zero-point": 0.03, "spin–orbit": 0.0}}, "anion's_vertical_detachment_energy": {"eV": {"ωB97M-V": 2.84, "PBE0-D3(BJ)": 2.75, "r²SCAN-D4": 2.54, "B2GP-PLYP-D3(BJ)": 2.68, "CCSD(T)": 2.74}, "agreement": "They agree on its sign, and span 0.30 eV (11% of ωB97M-V's).", "of_which_eV": {"spin–orbit": -0.02}}, "the_ion's_relaxation_from_the_neutral's_structure_in_ωB97M-V_eV": -0.52, "the_extra_electron's_orbital_in_the_relaxed_anion_in_ωB97M-V": {"percent_on": {"Nb 4d": 70, "Cl 3p": 19, "beyond the free atoms' filled and partly filled shells": 7}, "rms_radius_Å": 1.6, "without_that_electron_it_is_a": "doublet"}}, "breaking": {"a_threshold_is": "The least energy that an electron has to bring, for two parts at rest in their lowest forms. An ion can appear later than that, since no barrier or rate of breaking is calculated, and attachment happens only at the molecule's resonances, which aren't calculated either. A negative threshold means that the step gives out energy. To break a bond into neutrals or an ion pair, an electron usually has to excite the molecule first, which can take several eV more than the energy given. Only the breaks that are listed were calculated, and another, such as one within a ligand or the loss of H2 or HX, may need less.", "breaks": [{"parts": [{"species": "NbCl3", "name": "niobium trichloride", "spins": {"NbCl3": "triplet", "NbCl3⁺": "doublet", "NbCl3⁻": "quartet"}, "in_ωB97M-V_eV": {"adiabatic ionisation energy": 8.1, "adiabatic electron affinity": 2.17}}, {"species": "F", "name": "fluorine atom", "spins": {"F": "doublet", "F⁺": "triplet", "F⁻": "singlet"}, "in_ωB97M-V_eV": {"adiabatic ionisation energy": 17.43, "adiabatic electron affinity": 3.34}}], "thresholds": [{"bond dissociation energy at 0 K": "NbFCl3 → NbCl3 + F", "eV": {"ωB97M-V": 5.55, "PBE0-D3(BJ)": 5.48, "r²SCAN-D4": 5.69, "B2GP-PLYP-D3(BJ)": 5.6, "CCSD(T)": 5.57}, "agreement": "They agree on its sign, and span 0.21 eV (4% of ωB97M-V's).", "of_which_eV": {"zero-point": -0.07, "spin–orbit": -0.01}}, {"dissociative ionisation": "e⁻ + NbFCl3 → NbCl3⁺ + F + 2 e⁻", "eV": {"ωB97M-V": 13.65, "PBE0-D3(BJ)": 13.49, "r²SCAN-D4": 13.56, "B2GP-PLYP-D3(BJ)": 13.5, "CCSD(T)": 13.56}, "agreement": "They agree on its sign, and span 0.16 eV (1% of ωB97M-V's).", "of_which_eV": {"zero-point": -0.05, "spin–orbit": 0.0}, "dissociation_energy_of_NbFCl3⁺_into_these_in_ωB97M-V_eV": 5.63}, {"dissociative ionisation": "e⁻ + NbFCl3 → NbCl3 + F⁺ + 2 e⁻", "eV": {"ωB97M-V": 22.98, "PBE0-D3(BJ)": 22.91, "r²SCAN-D4": 23.22, "B2GP-PLYP-D3(BJ)": 22.96, "CCSD(T)": 22.9}, "agreement": "They agree on its sign, and span 0.32 eV (1% of ωB97M-V's).", "of_which_eV": {"zero-point": -0.07, "spin–orbit": -0.01}, "dissociation_energy_of_NbFCl3⁺_into_these_in_ωB97M-V_eV": 14.96}, {"dissociative attachment": "e⁻ + NbFCl3 → NbCl3⁻ + F", "eV": {"ωB97M-V": 3.38, "PBE0-D3(BJ)": 3.37, "r²SCAN-D4": 3.68, "B2GP-PLYP-D3(BJ)": 3.54, "CCSD(T)": 3.46}, "agreement": "They agree on its sign, and span 0.31 eV (9% of ωB97M-V's).", "of_which_eV": {"zero-point": -0.08, "spin–orbit": 0.0}, "dissociation_energy_of_NbFCl3⁻_into_these_in_ωB97M-V_eV": 5.79}, {"dissociative attachment": "e⁻ + NbFCl3 → NbCl3 + F⁻", "eV": {"ωB97M-V": 2.21, "PBE0-D3(BJ)": 2.26, "r²SCAN-D4": 2.41, "B2GP-PLYP-D3(BJ)": 2.24, "CCSD(T)": 2.23}, "agreement": "They agree on its sign, and span 0.20 eV (9% of ωB97M-V's).", "of_which_eV": {"zero-point": -0.07, "spin–orbit": 0.0}, "dissociation_energy_of_NbFCl3⁻_into_these_in_ωB97M-V_eV": 4.63}, {"ion pair": "e⁻ + NbFCl3 → NbCl3⁺ + F⁻ + e⁻", "eV": {"ωB97M-V": 10.31, "PBE0-D3(BJ)": 10.27, "r²SCAN-D4": 10.27, "B2GP-PLYP-D3(BJ)": 10.15, "CCSD(T)": 10.21}, "agreement": "They agree on its sign, and span 0.16 eV (2% of ωB97M-V's).", "of_which_eV": {"zero-point": -0.05, "spin–orbit": 0.0}}]}, {"parts": [{"species": "NbFCl2", "name": "dichlorofluoroniobium", "spins": {"NbFCl2": "triplet", "NbFCl2⁺": "doublet", "NbFCl2⁻": "quartet"}, "in_ωB97M-V_eV": {"adiabatic ionisation energy": 8.28, "adiabatic electron affinity": 1.73}}, {"species": "Cl", "name": "chlorine atom", "spins": {"Cl": "doublet", "Cl⁺": "triplet", "Cl⁻": "singlet"}, "in_ωB97M-V_eV": {"adiabatic ionisation energy": 12.99, "adiabatic electron affinity": 3.59}}], "thresholds": [{"bond dissociation energy at 0 K": "NbFCl3 → NbFCl2 + Cl", "eV": {"ωB97M-V": 3.99, "PBE0-D3(BJ)": 4.05, "r²SCAN-D4": 4.2, "B2GP-PLYP-D3(BJ)": 4.09, "CCSD(T)": 4.02}, "agreement": "They agree on its sign, and span 0.21 eV (5% of ωB97M-V's).", "of_which_eV": {"zero-point": -0.05, "spin–orbit": -0.04}}, {"dissociative ionisation": "e⁻ + NbFCl3 → NbFCl2⁺ + Cl + 2 e⁻", "eV": {"ωB97M-V": 12.27, "PBE0-D3(BJ)": 12.26, "r²SCAN-D4": 12.23, "B2GP-PLYP-D3(BJ)": 12.22, "CCSD(T)": 12.2}, "agreement": "They agree on its sign, and span 0.07 eV (1% of ωB97M-V's).", "of_which_eV": {"zero-point": -0.03, "spin–orbit": -0.04}, "dissociation_energy_of_NbFCl3⁺_into_these_in_ωB97M-V_eV": 4.25}, {"dissociative ionisation": "e⁻ + NbFCl3 → NbFCl2 + Cl⁺ + 2 e⁻", "eV": {"ωB97M-V": 16.98, "PBE0-D3(BJ)": 17.02, "r²SCAN-D4": 17.22, "B2GP-PLYP-D3(BJ)": 16.98, "CCSD(T)": 16.92}, "agreement": "They agree on its sign, and span 0.30 eV (2% of ωB97M-V's).", "of_which_eV": {"zero-point": -0.05, "spin–orbit": -0.01}, "dissociation_energy_of_NbFCl3⁺_into_these_in_ωB97M-V_eV": 8.96}, {"dissociative attachment": "e⁻ + NbFCl3 → NbFCl2⁻ + Cl", "eV": {"ωB97M-V": 2.27, "PBE0-D3(BJ)": 2.34, "r²SCAN-D4": 2.54, "B2GP-PLYP-D3(BJ)": 2.43, "CCSD(T)": 2.31}, "agreement": "They agree on its sign, and span 0.27 eV (12% of ωB97M-V's).", "of_which_eV": {"zero-point": -0.07, "spin–orbit": -0.04}, "dissociation_energy_of_NbFCl3⁻_into_these_in_ωB97M-V_eV": 4.68}, {"dissociative attachment": "e⁻ + NbFCl3 → NbFCl2 + Cl⁻", "eV": {"ωB97M-V": 0.41, "PBE0-D3(BJ)": 0.53, "r²SCAN-D4": 0.62, "B2GP-PLYP-D3(BJ)": 0.58, "CCSD(T)": 0.49}, "agreement": "They agree on its sign, and span 0.21 eV (51% of ωB97M-V's).", "of_which_eV": {"zero-point": -0.05, "spin–orbit": 0.0}, "dissociation_energy_of_NbFCl3⁻_into_these_in_ωB97M-V_eV": 2.82}, {"ion pair": "e⁻ + NbFCl3 → NbFCl2⁺ + Cl⁻ + e⁻", "eV": {"ωB97M-V": 8.69, "PBE0-D3(BJ)": 8.74, "r²SCAN-D4": 8.66, "B2GP-PLYP-D3(BJ)": 8.71, "CCSD(T)": 8.68}, "agreement": "They agree on its sign, and span 0.08 eV (1% of ωB97M-V's).", "of_which_eV": {"zero-point": -0.03, "spin–orbit": 0.0}}]}], "notes": ["In ωB97M-V the lowest dissociative ionisation here is e⁻ + NbFCl3 → NbFCl2⁺ + Cl + 2 e⁻, at 12.27 eV. It's the lowest in the other methods too.", "In ωB97M-V the lowest dissociative attachment here is e⁻ + NbFCl3 → NbFCl2 + Cl⁻, at 0.41 eV. It's the lowest in the other methods too."]}, "structures": [{"species": "NbFCl3", "spin": "doublet", "⟨S²⟩_in_ωB97M-V": 0.75, "starts_relaxed": {"by the learned potential": 16, "by DFT": 5}, "in_ωB97X-D3(BJ)": {"parts": [{"part": "Nb", "count": 1, "Hirshfeld_charge_e": 0.77, "Hirshfeld_spin": 0.79}, {"part": "F", "count": 1, "distances_Å": {"Nb–F": 1.847}, "Hirshfeld_charge_e": -0.23, "Hirshfeld_spin": 0.03}, {"part": "Cl", "count": 1, "distances_Å": {"Nb–Cl": 2.268}, "Hirshfeld_charge_e": -0.17, "Hirshfeld_spin": 0.04}, {"part": "Cl", "count": 2, "distances_Å": {"Nb–Cl": 2.27}, "Hirshfeld_charge_e": -0.18, "Hirshfeld_spin": 0.07}], "angles_degrees": {"Cl–Nb–Cl": [105, 112], "Cl–Nb–F": [105, 124]}, "zero_point_energy_eV": 0.158, "harmonic_wavenumbers_cm⁻¹": "72 95 111 115 145 417 440 448 704", "atoms_Å": "Nb 0.000 0.000 0.000; F 0.604 -1.607 -0.682; Cl -2.174 0.424 0.491; Cl 0.582 1.560 -1.542; Cl 1.127 0.287 1.950"}}, {"species": "NbFCl3⁺", "spin": "singlet", "spins_relaxed": ["singlet", "triplet"], "starts_relaxed": {"by the learned potential": 26, "by DFT": 10}, "in_ωB97X-D3(BJ)": {"parts": [{"part": "Nb", "count": 1, "Hirshfeld_charge_e": 1.0}, {"part": "F", "count": 1, "distances_Å": {"Nb–F": 1.796}, "Hirshfeld_charge_e": -0.13}, {"part": "Cl", "count": 3, "distances_Å": {"Nb–Cl": 2.185}, "Hirshfeld_charge_e": 0.04}], "angles_degrees": {"Cl–Nb–Cl": [109], "Cl–Nb–F": [110]}, "zero_point_energy_eV": 0.191, "harmonic_wavenumbers_cm⁻¹": "130 132 133 173 175 484 529 530 799", "atoms_Å": "Nb 0.000 0.000 0.000; F 0.262 -1.663 -0.626; Cl -2.118 0.295 0.449; Cl 0.620 1.469 -1.495; Cl 1.167 0.303 1.823"}}, {"species": "NbFCl3⁻", "spin": "triplet", "⟨S²⟩_in_ωB97M-V": 2.01, "spins_relaxed": ["singlet", "triplet"], "electronic_energies_of_other_low_spins_over_this_one_eV": {"singlet": {"ωB97M-V": 0.32, "PBE0-D3(BJ)": 0.36, "r²SCAN-D4": 0.42, "B2GP-PLYP-D3(BJ)": 0.37, "note": "This is a mixture of spins (⟨S²⟩ is 1.00 in ωB97M-V), so the pure singlet's gap may differ much. It's probably about twice as large."}}, "starts_relaxed": {"by the learned potential": 44, "by DFT": 18}, "in_ωB97X-D3(BJ)": {"parts": [{"part": "Nb", "count": 1, "Hirshfeld_charge_e": 0.5, "Hirshfeld_spin": 1.64}, {"part": "F", "count": 1, "distances_Å": {"Nb–F": 1.928}, "Hirshfeld_charge_e": -0.35, "Hirshfeld_spin": 0.06}, {"part": "Cl", "count": 3, "distances_Å": {"Nb–Cl": 2.389}, "Hirshfeld_charge_e": -0.39, "Hirshfeld_spin": 0.1}], "angles_degrees": {"Cl–Nb–Cl": [107], "Cl–Nb–F": [111, 112]}, "zero_point_energy_eV": 0.128, "harmonic_wavenumbers_cm⁻¹": "54 55 92 121 124 334 355 356 580", "atoms_Å": "Nb 0.000 0.000 0.000; F 0.736 -0.248 -1.765; Cl 0.391 -1.896 1.400; Cl 0.954 1.901 1.087; Cl -2.364 0.331 -0.070"}}], "run_times": ["search over shapes, conformers and spins, with the learned potential OrbMol-v2, 2 runs (4 to 5 atoms): 12 to 13 s each on 4 vCPUs (AMD EPYC).", "ωB97X-D3(BJ) relaxations of a neutral species, with its vibrations, and its single points in four functionals and with spin–orbit coupling, and its ions at that structure, its Hartree–Fock orbitals and its dipole in small fields, in PySCF, 5 runs (1 to 5 atoms): 14 to 1,261 s each on 4 vCPUs (AMD EPYC).", "CCSD(T) in a quadruple-zeta basis, in PySCF, 18 runs (4 to 5 atoms): 244 to 2,385 s each on 16 vCPUs (AMD EPYC, Intel Xeon).", "search over the ions' shapes, conformers and spins, with the learned potential OrbMol-v2, 3 runs (4 to 5 atoms): 18 to 32 s each on 4 vCPUs (AMD EPYC).", "ωB97X-D3(BJ) relaxations of a cation, with its vibrations, and its single points in four functionals and with spin–orbit coupling, in PySCF, 5 runs (1 to 5 atoms): 10 to 656 s each on 4 vCPUs (AMD EPYC).", "ωB97X-D3(BJ) relaxations of an anion, with its vibrations, and its single points in four functionals and with spin–orbit coupling, in PySCF, 5 runs (1 to 5 atoms): 13 to 1,411 s each on 4 vCPUs (AMD EPYC).", "CCSD(T) in a quadruple-zeta basis, in PySCF, 6 runs (1 atoms): 6 to 10 s each on 4 vCPUs (AMD EPYC)."]}